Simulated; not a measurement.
{"formula": "Zr2Ir3Al", "space_group": "P6_3/mmc", "property": "relaxed structure and formation energy", "method": {"name": "r²SCAN", "program": "dft", "known_error": "On alloys and other crystals with few anions or none in our tests, it missed measured formation enthalpies by 0.05 eV per atom and volumes by 1.5% on average. Its competing phases and elements may have used any of our builds. Put on one zero, their energies agreed within 0.13 meV per atom in nine of ten, but about one magnetic run in fifty ended in another state."}, "notes": ["A learned potential took the relaxation's first steps, and DFT finished it. No distortion of lower symmetry was looked for, except any that an order of spins or orbitals brings, so the crystal may be unstable against one.", "The values with spin–orbit coupling rest on a further run, with no atom moved. All the others leave it out.", "The hull is built from a list of measured and predicted phases of these elements, in the same method. Most of those were relaxed by a learned potential and then loosely by DFT, which in a few left the potential's cell as it was.", "In our tests the cohesive energies of 22 transition metals missed by 0.4 eV per atom on average, and a compound carries its elements' errors in proportion.", "The states at the Fermi level are averaged over about 0.1 eV.", "The formation energy is relative to ω-Zr (lower in r²SCAN than its usual form), fcc Ir and fcc Al.", "Our list of phases has no other structure of this formula, so none was compared."], "values": {"formation_energy_eV_per_atom": -0.977, "energy_above_hull_meV_per_atom": 23, "cohesive_energy_eV_per_atom": 7.03, "band_gap_eV": 0.0, "states_at_fermi_level_per_eV_per_atom": 0.68, "unenhanced_sommerfeld_coefficient_mJ_per_K2_per_mol_of_atoms": 1.6, "density_g_per_cm3": 13.16, "volume_Å3_per_atom": 16.53, "magnetic_order": "none", "formation_energy_with_spin_orbit_eV_per_atom": -0.978, "band_gap_with_spin_orbit_eV": 0.0, "states_at_fermi_level_with_spin_orbit_per_eV_per_atom": 0.73, "dimensions_of_bonding": 3, "is_polar": false, "nearest_neighbours_Å": {"Ir–Al": 2.52, "Zr–Ir": 2.87}, "neighbours": {"Zr": "9 Ir (3 at 2.87 and 6 at 3.09 Å), 4 Zr (1 at 3.00 and 3 at 3.25 Å) and 3 Al at 3.15 Å", "Ir": "2 Al at 2.52 Å, 4 Ir (2 at 2.65 and 2 at 2.75 Å) and 6 Zr (2 at 2.87 and 4 at 3.09 Å) [icosahedron]", "Al": "6 Ir at 2.52 Å and 6 Zr at 3.15 Å [icosahedron]"}, "shortest_distances_of_other_pairs_Å": {"Al–Al": 3.92}, "lowest_mixture_of_other_formulas": [{"formula": "ZrIr", "space_group": "Cmcm", "share_of_atoms": 0.583, "formation_energy_eV_per_atom": -0.972, "structure_is_from": "the Materials Project"}, {"formula": "ZrIr5Al4", "space_group": "P4/mmm", "share_of_atoms": 0.417, "formation_energy_eV_per_atom": -1.04, "structure_is_from": "Alexandria"}], "energy_above_that_mixture_meV_per_atom": 23}, "structure": {"cell": {"a": 5.403, "c": 7.848}, "sites": [["Zr", "4f", "1/3", "2/3", 0.0587], ["Ir", "6h", 0.8304, 0.6608, 0.25], ["Al", "2a", 0, 0, 0]], "relaxed_in": "r²SCAN", "before_relaxation": {"source": "a calculated one from the Open Quantum Materials Database", "space_group": "P6_3/mmc", "cell": {"a": 5.425, "c": 7.925}, "sites": [["Zr", "4f", "1/3", "2/3", 0.059], ["Ir", "6h", 0.8302, 0.6604, 0.25], ["Al", "2a", 0, 0, 0]]}}, "notes_on_the_results": {"notes": ["The relaxed crystal is itself among the listed phases, one from OQMD.", "No lower state came from starting with parallel or opposed spins."]}, "run_times": {"relaxation_and_ground_state": ["The learned potential PET-MAD, first guess at the structure, which DFT may not use (12 atoms): 17 s on 4 vCPUs (AMD EPYC).", "r²SCAN single point, 9 runs (12 atoms): from 8 s to 34 s (both of those: 245 k-points, spin-polarised, light settings) on 4 vCPUs, summing to 3.0 min.", "r²SCAN single point, 3 runs: from 8 s (12 atoms, 567 k-points) to 27 s (24 atoms, 120 k-points, spin-polarised, light settings) on 16 vCPUs (AMD EPYC), summing to 60 s.", "r²SCAN relaxation (12 atoms, 245 k-points, 6 steps): 10 s on 16 vCPUs (Intel Xeon).", "r²SCAN single point with band energies (12 atoms, 320 k-points, bands at 109 k-points): 12 s on 16 vCPUs (Intel Xeon).", "r²SCAN single point with density of states (12 atoms, 108 k-points, 864-point k-mesh for the density of states): 18 s on 4 vCPUs (Intel Xeon Platinum 8375C).", "r²SCAN+SOC single point with density of states (12 atoms, 108 k-points, 864-point k-mesh for the density of states): 19 s on 16 vCPUs (AMD EPYC).", "Together these used 41 vCPU-minutes."]}}